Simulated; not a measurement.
{"formula": "Eu2AuGe3", "space_group": "Fmmm", "property": "magnetic ordering temperature, exchange couplings and magnons", "method": {"name": "r²SCAN+U (U = 5.4 eV on Eu) linear response, with a classical Monte Carlo", "program": "The DFT code and UppASD 6.0.2"}, "notes": ["These values belong to the calculated collinear order, which may well not be the real one, and another order would have others.", "The spins are turned slightly, with all the electrons free to relax, and the energy is mapped on E = −Σ J e·e over pairs of unit vectors, so a positive J favours parallel spins.", "The model leaves out anisotropy, which can hold a collinear order against a small gain.", "The Curie–Weiss temperature is much rougher than an ordering temperature, and can have the wrong sign where couplings compete.", "A coupling's neighbours are the number of such pairs that an atom of its first site has, on average.", "An element's sites are numbered as they come in the structure.", "The values leave out spin–orbit coupling.", "The remaining notes are on the crystal's structure and ground state.", "r²SCAN puts Eu's filled 4f levels too high, which narrows the gap of a compound of divalent Eu or closes it, and its volume can be 5% too small.", "r²SCAN can choose the wrong magnetic order in a metal."], "caution": "Some of these results are doubtful; see the notes after them.", "structure": {"cell": {"a": 8.589, "b": 8.865, "c": 14.85}, "sites": [["Eu", "8f", 0.25, 0.25, 0.25], ["Eu", "8h", 0, 0.2466, 0], ["Au", "8i", 0, 0, 0.3335], ["Ge", "8i", 0, 0, 0.1648], ["Ge", "16n", 0.2483, 0, 0.0824]], "relaxed_in": "r²SCAN", "starting_structure": "a measured one from the Crystallography Open Database"}, "values": {"curie_temperature_K": null, "mean_field_temperature_K": null, "curie_weiss_temperature_K": -17, "model_keeps_the_order": false, "magnon_bandwidth_meV": null, "mean_spins_with_what_they_induce_μB": {"Eu1": 7.11, "Eu2": 7.04}, "chief_couplings": [{"pair": "Eu1–Eu2", "distance_Å": 4.29, "neighbours": 4, "J_meV": 0.01}, {"pair": "Eu1–Eu2", "distance_Å": 6.15, "neighbours": 4, "J_meV": -1.28}, {"pair": "Eu1–Eu2", "distance_Å": 6.19, "neighbours": 4, "J_meV": 0.5}, {"pair": "Eu1–Eu1", "distance_Å": 4.29, "neighbours": 2, "J_meV": 0.54}, {"pair": "Eu1–Eu1", "distance_Å": 6.17, "neighbours": 4, "J_meV": 0.38}, {"pair": "Eu2–Eu2", "distance_Å": 4.29, "neighbours": 2, "J_meV": -1.16}, {"pair": "Eu2–Eu2", "distance_Å": 4.37, "neighbours": 1, "J_meV": -1.26}, {"pair": "Eu2–Eu2", "distance_Å": 6.17, "neighbours": 4, "J_meV": -1.18}]}, "ground_state": {"method": "r²SCAN", "program": "dft", "energy_above_hull_meV_per_atom": 0, "magnetic_order": "ferromagnetic", "kind_of_order_is_decided_in_this_method": false}, "notes_on_the_results": {"notes": ["Europium's couplings are weak, so they can be sensitive to the PAW data, to the U, and to the orbitals on which that acts, which here are orthogonalised pseudo-atomic ones.", "In this calculation it is a metal.", "All of one atom's couplings add up to: Eu1 +1.57, Eu2 −10.4 meV. The model fades them out between 12 and 24 Å, and each sum is of the faded ones, though the chief couplings are given whole. Couplings that aren't listed change these sums markedly.", "Cooled in UppASD, the model ends in a spiral with a period of about 18 Å, 6.7 meV per spin below this order. In that state the Eu1–Eu2 pairs at 6.15 Å that are parallel in this order have a mean cosine of −0.93, and the Eu2–Eu2 pairs at 6.17 Å that are parallel in this order have a mean cosine of −0.07.", "In a classical Monte Carlo (UppASD) the cooled state orders at 24 K, against 36 K in mean field. Since that state isn't the collinear order that was calculated, neither of its temperatures is given as a value. Couplings from small turns may not hold so far from the calculated order, so they suggest only that turning some spins would lower it.", "The response is on a k-mesh of 360 points, with a smearing of 0.1 eV.", "A metal's distant couplings converge slowly. In our test on 142 metals of up to 16 atoms, by the force theorem, a k-mesh 1.5 times as fine, with the couplings faded out by 36 Å, changed the mean-field temperature by a median 1%. It changed those stiffnesses and magnon speeds that we would give as values by a median 3%, and one in ten by over 14%, and it reversed the order's stability against small turns in 9 of the metals.", "The remaining notes are on the crystal's structure and ground state.", "The magnetic order is undecided, since the lowest states are too close to rank with confidence."]}, "run_times": {"this_property": ["r²SCAN+U single point (12 atoms, 75 k-points, spin-polarised, light settings): 21 s on 4 vCPUs (AMD EPYC).", "r²SCAN+U single point with exchange couplings (12 atoms, 360 k-points, spin-polarised): 45 min on 16 vCPUs (Intel Xeon).", "UppASD, classical Heisenberg Monte Carlo temperature scan with the model's ground state (4 spins and 1,692 couplings per cell, supercells of some thousands of spins): 7.1 min on 2 vCPUs (AMD EPYC).", "Together these used 12 vCPU-hours."]}}